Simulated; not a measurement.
{"film": "amorphous As₂Se₃", "guest": "Ag", "method": "Plane-wave PAW DFT in our DFT code, at Γ, in fixed periodic cells with one added atom of the guest. Many starts were proposed by a learned potential, and r²SCAN found every structure here, with a cutoff of 330 eV, coarse grids and a held total spin. Energies are single points at those structures, with a free spin and the program's search for lower electronic states, in r²SCAN, r²SCAN+rVV10 and PBEsol at 570 eV, and in HSE06 and DD-PBE0 at 510 eV. (The cutoffs are smooth, and the program's warnings quote their upper ends, 10% higher.) Another method may prefer another site, spin or path than r²SCAN's. DD-PBE0 is PBE0 with 1/ε∞ of exact exchange, here 0.13. A full shell with a wide gap was tested for a magnetic state only in r²SCAN. There is no spin–orbit coupling, and no thermal or zero-point term. A cell's highest filled and lowest empty Kohn–Sham levels are given where they lie at the guest, shifted for its images, which can put them outside the gap.", "cells": "The film is modelled by 6 periodic cells, with no surface, which were chosen from 10 for a low energy and a wide gap. First a learned NEP potential quenched them from the melt at a median rate of about 0.5 K/ps under 0.3 GPa, and the learned PET-MAD-S 1.6 annealed those. r²SCAN, in an earlier build of our DFT code, then aged each by keeping whichever of over 100 local disturbances lowered it, and r²SCAN+rVV10 relaxed it to zero stress. This record uses 2 of them.", "check_against_measurements": "We found no measured energy of solution or charge level to check these against. The charges missed their comparison: cells with Cu, Ag or Au are stablest at −1 at mid-gap, while tracers of all three drift as about +1 in the real glass. In HSE06, +1 lies under 0.1 eV higher (4% of the gap or less). The guest's Bader charge is nearly the same at both, so the glass holds the two further electrons. Ten ions' bonds in silica, two silicate glasses and As₂Se₃ were a mean of 3.7% from those in X-ray absorption, and mostly too long, which missed our mark of 3%. The measured ions have compensating charges nearby, which these lack, and six are in a glass of another composition.", "known_errors": "Cells scatter by a median 0.14 eV, and in 10 trials another seed's first search moved the stablest energy by a mean of 0.15 eV (each about 6% of a typical one), and at worst by 0.65 eV. In cells four times as large, 9 energies at charge +1 moved by a mean of 0.02 eV (about 1%), 16 at +2 by 0.10 eV (2%), and 10 at higher charges by 0.25 eV (5%), and at worst by 0.53 eV. About a tenth of charged sites have a potential that is centred away from the guest, and can be further off. VASP's r²SCAN, at the same structures, differed from 21 energies of solution by a mean of 0.04 eV (1.5%). A search twice as hard found a site over 0.1 eV lower for 16 of 81 charges, and ended that much higher for 3. Real films have rarer and deeper sites, and other defects, than a few small cells do, and their density may differ.", "film_alone": {"atoms_in_a_cell": {"As": 42, "Se": 63}, "density_g_per_cm3": 4.47, "r²SCAN_permittivity_at_Γ_as_a_median_of_three_cells": {"static": 10.57, "optical": 7.47}, "gap_at_Γ_eV": {"r²SCAN": 1.52, "r²SCAN+rVV10": 1.5, "PBEsol": 1.23, "HSE06": 2.0, "DD-PBE0": 2.0}, "flaws_summed_over_these_cells": {"As with 4 bonds": 1, "Se with 3 bonds": 2, "Se with 1 bonds": 1}}, "definitions": "An energy of solution is that of moving one atom from its own crystal (fcc Ag, relaxed in each semilocal method on a dense mesh), or from the vacuum, to the lowest site found in a cell. Any electrons go to or from the middle of that method's gap. A real contact sets another Fermi level, and each eV higher adds the charge × 1 eV, so a negative energy needn't mean that the metal dissolves. A charge is the whole cell's, and needn't be the guest's oxidation state. Its images are corrected by Kumagai and Oba's scheme. Charges from −1 to +2 were tried. A learned potential relaxed over 100 starts in a cell, in its voids and its bonds, and at each charge r²SCAN relaxed the lowest few and some others. The guest replaces no atom, so a slow reaction with the film could end lower. A charge has values only if r²SCAN leaves no loose electron, hole or spin in the film in at least half of the cells, though the film's own bonds may take up or give a pair of electrons. A level under 0 or over the gap lies in a band. Two of the film's atoms count as bonded up to 0.33 Å over their covalent radii's sum, unless both are Si, Ge, B or P and they share two or more N, O or C neighbours. A bond is listed as broken or made only if their distance also changes by over 0.5 Å, and a metal's contacts with metals, Si or Ge aren't listed.", "stablest_charge_at_mid-gap": {"r²SCAN": "−1", "r²SCAN+rVV10": "−1", "PBEsol": "−1", "HSE06": "−1", "DD-PBE0": "−1"}, "its_mean_energy_of_solution_eV": {"from_its_crystal": {"r²SCAN": -0.08, "r²SCAN+rVV10": -0.12, "PBEsol": -0.12}, "from_the_free_atom": {"r²SCAN": -2.95, "r²SCAN+rVV10": -3.3, "PBEsol": -3.21, "HSE06": -2.48, "DD-PBE0": -2.5}}, "references'_moments_μB": {"the_free_atom": 1.0}, "mean_charge_levels_over_the_valence_edge_eV": {"r²SCAN": {"+1/−1": 0.7}, "r²SCAN+rVV10": {"+1/−1": 0.69}, "PBEsol": {"+1/−1": 0.58}, "HSE06": {"+1/−1": 1.0}, "DD-PBE0": {"+1/−1": 0.97}}, "methods_agree_on": {"the_stablest_charge": true, "the_sign_from_its_crystal": true, "the_sign_from_the_free_atom": true}, "by_charge": {"−1": {"mean_from_its_crystal_eV": {"r²SCAN": -0.08, "r²SCAN+rVV10": -0.12, "PBEsol": -0.12}, "mean_from_the_free_atom_eV": {"r²SCAN": -2.95, "r²SCAN+rVV10": -3.3, "PBEsol": -3.21, "HSE06": -2.48, "DD-PBE0": -2.5}, "r²SCAN_lowest_sites": {"cell 1": {"from_its_crystal_eV": -0.07, "charge_correction_in_that_eV": 0.08, "film's_bonds_changed": {"broken": {"As–Se": 3}, "made": {"As–As": 1}}, "neighbours_Å": "Se 2.58, Se 2.61, Se 2.72, As 3.23", "guest's_Bader_charge_e": 0.31, "cell's_moment_μB": 0, "atoms_within_3.6_Å_of_the_guest_xyz": "Se -0.07 0.34 2.56; Se -1.94 -0.29 -1.73; Se 2.52 -0.50 -0.90; As 1.03 2.96 0.77; Se 0.30 -2.96 -1.54; Se -0.66 3.20 -0.92; As -1.77 -1.23 2.67"}, "cell 2": {"from_its_crystal_eV": -0.08, "charge_correction_in_that_eV": 0.09, "film's_bonds_changed": {"broken": {"As–Se": 2}, "made": {"As–As": 1}}, "neighbours_Å": "Se 2.53, Se 2.55, As 2.88, Se 3.00, Se 3.03", "guest's_Bader_charge_e": 0.32, "cell's_moment_μB": 0, "atoms_within_3.6_Å_of_the_guest_xyz": "Se 2.00 -0.93 -1.25; Se -2.28 -0.20 1.13; As 1.20 2.04 1.64; Se -0.16 2.09 -2.14; Se 1.25 -1.74 2.14; Se -2.24 -1.56 -2.19"}}}, "0": {"mean_from_its_crystal_eV": {"r²SCAN": 0.31, "r²SCAN+rVV10": 0.26, "PBEsol": 0.27}, "mean_from_the_free_atom_eV": {"r²SCAN": -2.56, "r²SCAN+rVV10": -2.91, "PBEsol": -2.82, "HSE06": -2.1, "DD-PBE0": -2.11}, "r²SCAN_lowest_sites": {"cell 1": {"from_its_crystal_eV": 0.33, "film's_bonds_changed": "none", "neighbours_Å": "Se 2.62, Se 2.70, Se 2.71, Se 2.95", "guest's_Bader_charge_e": 0.34, "cell's_moment_μB": 1.0, "atoms_within_3.6_Å_of_the_guest_xyz": "Se -2.10 -0.59 -1.46; Se -0.06 0.12 2.70; Se 2.56 -0.69 -0.56; Se -0.40 2.89 -0.42; As 1.24 2.78 1.37; Se 0.27 -3.14 -1.22; As 2.25 0.45 -2.66"}, "cell 2": {"from_its_crystal_eV": 0.3, "film's_bonds_changed": {"broken": {"As–Se": 1}}, "neighbours_Å": "Se 2.53, Se 2.57, As 2.91, Se 3.05", "guest's_Bader_charge_e": 0.33, "cell's_moment_μB": 1.0, "guest's_Hirshfeld_moment_μB": 0.02, "atoms_within_3.6_Å_of_the_guest_xyz": "Se 2.00 -0.80 -1.32; Se -2.12 -0.20 1.44; As 1.23 2.16 1.51; Se 1.52 -1.71 2.01; Se -0.30 2.31 -2.27; Se -2.24 -1.47 -2.00"}}}, "+1": {"mean_from_its_crystal_eV": {"r²SCAN": 0.04, "r²SCAN+rVV10": 0.0, "PBEsol": -0.05}, "mean_from_the_free_atom_eV": {"r²SCAN": -2.83, "r²SCAN+rVV10": -3.17, "PBEsol": -3.14, "HSE06": -2.47, "DD-PBE0": -2.45}, "r²SCAN_lowest_sites": {"cell 1": {"from_its_crystal_eV": -0.07, "charge_correction_in_that_eV": 0.11, "film's_bonds_changed": "none", "neighbours_Å": "Se 2.62, Se 2.69, Se 2.71, Se 2.93", "guest's_Bader_charge_e": 0.34, "cell's_moment_μB": 0, "atoms_within_3.6_Å_of_the_guest_xyz": "Se -2.03 -0.62 -1.54; Se -0.10 0.12 2.68; Se 2.53 -0.72 -0.63; Se -0.41 2.86 -0.52; As 1.23 2.75 1.27; Se 0.32 -3.25 -1.16; As 2.22 0.40 -2.74"}, "cell 2": {"from_its_crystal_eV": 0.16, "charge_correction_in_that_eV": 0.1, "film's_bonds_changed": "none", "neighbours_Å": "Se 2.55, Se 2.58, As 2.81, Se 2.98, Se 3.03", "guest's_Bader_charge_e": 0.34, "cell's_moment_μB": 0, "atoms_within_3.6_Å_of_the_guest_xyz": "Se -0.17 -1.40 -2.12; Se 0.40 0.86 2.40; As 0.62 2.43 -1.26; Se 0.74 -2.50 1.44; Se -2.81 1.05 0.43; As -2.36 -1.87 -1.40; Se 2.81 1.36 -1.29"}}}}, "charges_with_no_value": {"+2": "In r²SCAN a hole lies in the film, or in a new bond between its anions, in most or all of the cells."}, "doubts": ["Some of these results are doubtful; see the notes after them."], "notes_on_the_results": {"doubts": ["No lower charge than the stablest was tried.", "At charge −1 in cell 1, the guest binds to or undoes a flaw of the cell's own (As with 4 bonds), which may hold some of the charge, and may be rarer in a real film.", "At charge −1 in cell 2, the guest binds to or undoes a flaw of the cell's own (Se with 1 bonds, Se with 3 bonds), which may hold some of the charge, and may be rarer in a real film.", "At charge 0 in cell 1, in r²SCAN, r²SCAN+rVV10, PBEsol and HSE06, an electron lies in the film, away from the guest.", "At charge 0 in cell 1, in DD-PBE0, much of the spin lies in the film, away from the guest.", "At charge 0 in cell 1, the guest binds to or undoes a flaw of the cell's own (As with 4 bonds, Se with 3 bonds), which may hold some of the charge, and may be rarer in a real film.", "At charge 0 in cell 2, the guest binds to or undoes a flaw of the cell's own (Se with 1 bonds, Se with 3 bonds), which may hold some of the charge, and may be rarer in a real film.", "At charge +1 in cell 1, the guest binds to or undoes a flaw of the cell's own (As with 4 bonds), which may hold some of the charge, and may be rarer in a real film.", "At charge +1 in cell 2, the guest binds to or undoes a flaw of the cell's own (Se with 1 bonds), which may hold some of the charge, and may be rarer in a real film."]}, "run_times": ["the guest's starting places, by geometry alone, 2 runs: 10 s each on 4 vCPUs (AMD EPYC).", "relaxations with a learned potential, and not DFT, 16 runs (106 atoms): 3 to 37 s each on one shared H100.", "relaxations at each charge, in r²SCAN at the searches' cutoff, in our DFT code, 2 runs (106 atoms): 74 to 81 s each on one H200.", "single points in r²SCAN, then r²SCAN+rVV10, then PBEsol, with the search for lower states, in our DFT code, 8 runs (105 to 106 atoms): 141 to 577 s each on 8 vCPUs (AMD EPYC).", "single points in HSE06, then DD-PBE0, with the search for lower states, in our DFT code, 8 runs (105 to 106 atoms): 23 to 62 s each on one H200.", "relaxations of the film with the guest taken out, in r²SCAN at the searches' cutoff, in our DFT code, 2 runs (105 atoms): 215 to 275 s each on 4 vCPUs (AMD EPYC).", "single points in r²SCAN, with the search for lower states, in our DFT code (105 atoms): 179 s on 8 vCPUs (AMD EPYC).", "the free atom in r²SCAN, in our DFT code (1 atoms): 19 s on 8 vCPUs (AMD EPYC).", "the free atom in r²SCAN+rVV10, in our DFT code (1 atoms): 20 s on 8 vCPUs (AMD EPYC).", "the free atom in PBEsol, in our DFT code (1 atoms): 10 s on 8 vCPUs (AMD EPYC).", "the free atom in HSE06, in our DFT code (1 atoms): 25 s on 8 vCPUs (AMD EPYC).", "the free atom in DD-PBE0, in our DFT code (1 atoms): 25 s on 8 vCPUs (AMD EPYC).", "the guest's own crystal, relaxed in r²SCAN, in our DFT code (1 atoms): 9 s on 8 vCPUs (AMD EPYC).", "the guest's own crystal, relaxed in r²SCAN+rVV10, in our DFT code (1 atoms): 10 s on 8 vCPUs (AMD EPYC).", "the guest's own crystal, relaxed in PBEsol, in our DFT code (1 atoms): 7 s on 8 vCPUs (AMD EPYC)."]}